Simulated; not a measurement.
{"formula": "CaBi2Ta2O9", "space_group": "Cmc2_1", "property": "point defect", "of": {"defect": "Dy on Ca's site"}, "method": {"name": "r²SCAN supercell at one k-point, searched from several starting structures in PBEsol, corrected for its size, and set against HSE06's band edges, with the 4f electrons of Dy held in the core, as many as Dy³⁺ has", "program": "VASP 6.6.1, with our DFT code for the band edges and the permittivity, and pydefect 0.10.1 for the correction", "known_error": "This sort of defect wasn't checked systematically, but donors' levels deeper than 0.1 eV were 0.4 eV from measured ones on average, and anion vacancies' 0.6 eV; any level at which the 4f shell of Dy gains or loses an electron is missing, and so is any charge that needs one; formation energies were 0.5 eV off for Schottky and Frenkel pairs, nearly all in halides, and a like calculation of neutral oxygen vacancies was 0.8 eV off."}, "notes": ["Charges from +1 to −1 were calculated, in a supercell of 112 atoms whose images lie 11.0 Å apart. There, at one mean-value k-point, away from Γ, VASP relaxed ten defect structures with PBEsol, and then, with r²SCAN, the best at each charge that the defect held. A relaxation stops, often at its first step in the second functional, once it is predicted to gain under 4 meV more in the first or 8 meV in the second, and that gain is counted. One that runs out of steps may have up to 50 meV left. The size correction (after Kumagai and Oba) uses a static permittivity of 55 to 68 by axis.", "Only the nearest neighbours are listed, so longer bonds may be left out. In such a compound of Bi and Ta, HSE06's gap may be too wide as well as too narrow, and the levels' depths err with it. The edges' error also passes into the formation energies of charged states, and of those with a shallow or localised carrier.", "The remaining notes are on the crystal's structure and ground state.", "With spin–orbit coupling a gap in r²SCAN is usually too narrow, so it needn't be nearer the real one than the gap without."], "caution": "Some of these results are doubtful; see the notes after them.", "structure": {"cell": {"a": 25.101, "b": 5.435, "c": 5.491}, "sites": [["Ca", "4a", 0, 0.2447, 0], ["Bi", "8b", 0.1989, 0.2213, 0.0418], ["Ta", "8b", 0.0815, 0.2525, 0.4659], ["O", "4a", 0, 0.3274, 0.4297], ["O", "8b", 0.0615, 0.0371, 0.7342], ["O", "8b", 0.0858, 0.4483, 0.1515], ["O", "8b", 0.1543, 0.1722, 0.4522], ["O", "8b", 0.251, 0.484, 0.2635]], "relaxed_in": "r²SCAN", "starting_structure": "a measured one from the Crystallography Open Database"}, "values": {"host_band_gap_eV": 4.25, "stable_charges": [1, 0], "further_charges_may_be_stable": true, "transition_levels": [{"charges": "+1/0", "above_valence_band_eV": null, "below_conduction_band_eV": null}], "formation_energy_with_fermi_level_at_valence_band_top_eV": {"+1": -2.62, "0": null}, "formation_energy_with_fermi_level_in_mid_gap_eV": -0.49, "growth_for_these_energies": {"favours_the_defect": "most", "chemical_potentials_from_elements_at_0_K_eV": {"Dy": -6.96, "Ca": -5.19}, "in_equilibrium_with": ["elemental Bi", "solid Bi₄Ta₂O₁₁ from the Materials Project", "solid BiTaO₄ from the Materials Project", "solid DyTaO₄ from the Materials Project"]}, "unpaired_electrons_outside_4f_shells": {"+1": 0, "0": 1}}, "ground_state": {"method": "r²SCAN", "program": "our DFT code", "energy_above_hull_meV_per_atom": 0, "magnetic_order": "none"}, "notes_on_the_results": {"notes": ["Aligned by the mean electrostatic potential, HSE06's valence-band top lies 0.54 eV below r²SCAN's, and its conduction-band bottom 0.28 eV above r²SCAN's, whose gap is 3.43 eV with the supercell's settings. These values leave out spin–orbit coupling, which narrows the ground state's gap by 0.15 eV. Unless it is said below, a deep level stays put while those edges move, so its depth changes by that edge's shift.", "It isn't known whether the defect can turn negative.", "At a charge of +1, it has 8 O at 2.28 to 2.49 Å, where Ca had 8 O at 2.36 to 2.56 Å. At a charge of 0 the defect has the localised electron. 39% of its orbital is on one Ta, with 42% in all on five more Ta, up to 5.5 Å away. The first Ta's 6 bonds to O, of 1.87 to 2.11 Å, change by between −0.02 and +0.09 Å.", "The 4f electrons of Dy are held in the core, so any band edge, level or trapping that they would bring is left out. At a charge of −1 the extra electrons spread widely from each of the search's usual starting structures that settled in PBEsol, whose conduction band lies too low. So four distorted starting structures were relaxed again at a k-point where that band lies 0.36 eV higher. None gave a settled structure with those electrons localised in the gap. A DX centre isn't ruled out.", "These further numbers aren't settled. The distortion that traps the electron costs 0.69 eV, so that its light would peak at 3.46 eV.", "At a charge of 0 the electron is loosely trapped. In our tests such ones came out up to 1.1 eV deeper than in HSE06, so that charge's energy and levels aren't settled.", "These numbers aren't settled, and are only for information. With the Fermi level at the valence-band top, the formation energy came out at 1.53 eV at a charge of 0. A localised carrier's energy is from an orbital of the distorted cell without it, and moves with its band edge from r²SCAN to HSE06. Counted from the valence-band top, the runs put the level (+1/0) at 4.15 eV.", "O₂ is taken as no richer than at 1000 K and 1 bar, and all else is at 0 K. With the Fermi level less than 2.62 eV above the valence-band top its energy is below zero, so it would form until it had pushed the Fermi level back.", "The remaining notes are on the crystal's structure and ground state.", "Learned potentials relaxed some other structures of this formula and put them higher, and DFT didn't calculate them, so one may still be lower.", "Without spin–orbit coupling, a wide gap in r²SCAN of an oxide of Bi is typically within about 10% of the measured edge of absorption."]}, "run_times": {"this_property": ["Our DFT code, r²SCAN single point (28 atoms, 36 k-points): 22 s on 4 vCPUs (AMD EPYC).", "Our DFT code, HSE06 single point with band energies (28 atoms, 20 k-points, bands at 2 k-points): 2.3 min on 16 vCPUs (AMD EPYC).", "Our DFT code, r²SCAN single point with band energies (28 atoms, 72 k-points, bands at 4 k-points): 21 s on 16 vCPUs (AMD EPYC).", "Our DFT code, r²SCAN DFPT Γ-point phonons, permittivity and Born charges with their ground state (28 atoms, 36 k-points, further k-points of its own for the field's response): 5.5 min on 4 vCPUs (Intel Xeon 6975P-C).", "Our DFT code, r²SCAN DFPT Γ-point phonons with their ground state (28 atoms, 100 k-points): 2.7 min on 16 vCPUs (AMD EPYC).", "pydefect, finite-size charge corrections, 14 runs: 2 to 3 s each on 4 vCPUs (AMD EPYC), summing to 36 s.", "Its runs, timed or not, include those on the perfect crystal, and any on an element, but not those behind its hull of competing phases."]}}